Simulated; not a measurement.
{"formula": "NbNi2Pt6", "space_group": "C2/m", "property": "magnetic ground state among collinear orders", "method": {"name": "r²SCAN", "program": "dft", "known_error": "On metals of V to Ni other than oxides and halides in our tests, it told rightly whether a magnet has a net moment or is an antiferromagnet in 82 of 96, made strong magnets' net moments 14% too large on average, and gave moments to 13 of 22 that have no magnetic order. Its competing phases and elements may have used any of our builds. Put on one zero, their energies agreed within 0.13 meV per atom in nine of ten, but about one magnetic run in fifty ended in another state."}, "notes": ["The moments are spins alone, and a site's is that within a sphere whose radius is about 0.4 of its atom's shortest bond.", "A label such as Pt1 counts that element's sites, in the structure's order.", "The values with spin–orbit coupling rest on a further run, with no atom moved and the spins started along c. All the others leave it out.", "Plain r²SCAN's moments in the antiferromagnetic metals that we tested were about right where the measured ones are large, but 1 to 2 μB too high where those are about 2 μB or less. Plain r²SCAN also gives moments, small or large, to many metals that have no magnetic order."], "caution": "Some of these results are doubtful; see the notes after them.", "structure": {"cell": {"a": 11.651, "b": 3.84, "c": 6.187, "beta": 108.89}, "sites": [["Nb", "2a", 0, 0, 0], ["Ni", "4i", 0.447, 0, 0.6657], ["Pt", "4i", 0.1058, 0, 0.6681], ["Pt", "4i", 0.2182, 0, 0.3346], ["Pt", "4i", 0.342, 0, 0.9965]], "relaxed_in": "r²SCAN", "starting_structure": "a calculated one from the Alexandria database"}, "values": {"magnetic_order": "antiferromagnetic", "kind_of_order_is_decided_in_this_method": false, "net_moment_μB_per_formula_unit": 0.0, "site_moments_μB": {"Nb": [0.04, -0.04], "Ni": [0.62, -0.62], "Pt1": [0.09, -0.09], "Pt2": [0.05, -0.05]}, "with_spin_orbit": {"sizes_of_spin_moments_μB": {"Ni": 0.6}}, "without_it_on_the_same_k_points": {"sizes_of_spin_moments_μB": {"Ni": 0.65}}, "list_of_orders": [{"order": "the ground state's order (spins opposed in none of the Ni–Ni pairs at 2.70 Å, none at 3.85 Å, none at 3.90 Å and all at 4.79 Å)", "energy_meV_per_magnetic_atom": -2.4}, {"order": "parallel spins", "energy_meV_per_magnetic_atom": 0}, {"order": "spins opposed in all of the Ni–Ni pairs at 2.70 Å, none at 3.85 Å, none at 3.90 Å and none at 4.79 Å", "energy_meV_per_magnetic_atom": 0.9}, {"order": "spins opposed in none of the Ni–Ni pairs at 2.70 Å, none at 3.85 Å, all at 3.90 Å and all at 4.79 Å", "energy_meV_per_magnetic_atom": 2.3}]}, "ground_state": {"method": "r²SCAN", "program": "dft", "energy_above_hull_meV_per_atom": 46}, "notes_on_the_results": {"notes": ["By their coarse meshes of k-points, the list's energies can be several meV off.", "The magnetic order is undecided, since the lowest states are too close to rank with confidence. One of them has a net moment of 1.4 μB per formula unit, and the values are for another. Spins are parallel out to 4.70 Å, and opposed in all of the Ni–Ni pairs at 4.78 Å and in none at 5.48 Å. The spins form alternating (010) layers, 1.9 Å apart.", "This is the lowest state found from 14 collinear starts. The list's distances and energies, per Ni, are from rougher runs with fewer k-points, on the structure relaxed from parallel spins. With the two compared states relaxed and with the full k-points, this state lies 3.3 meV per Ni below parallel spins. The list leaves out further states, from +7.2 up."]}}